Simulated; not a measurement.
{"formula": "Mg5Bi", "space_group": "R32", "property": "plasma frequency and Fermi velocity", "method": {"name": "r²SCAN", "program": "The DFT code and BoltzTraP2 26.3.1", "known_error": "In our tests on 28 metals, its plasma frequencies missed the measured ones by 13% in the median and were mostly too high, most of all in the magnets Fe and FeSn, at 1.7 and 2.6 times the measured."}, "notes": ["BoltzTraP2 interpolated the bands from 489 irreducible k-points. The sums over the Fermi surface are at 300 K, without spin–orbit coupling. The plasma frequency is Drude's, unscreened. All electrons are taken to have one mean free path λ, which isn't calculated. Correlations that make electrons heavier are left out."], "caution": "The crystal's structure or ground state is in some doubt; see the notes after the results.", "values": {"plasma_frequency_eV": 5.85, "rms_fermi_velocity_1e5_m_per_s": 7.91, "resistivity_times_mean_free_path_1e-16_ohm_m2": 12.4, "lowest_plasma_frequency_eV": 5.67, "highest_plasma_frequency_eV": 6.19, "resistivity_times_mean_free_path_along_best_axis_1e-16_ohm_m2": 11.6, "resistivity_times_mean_free_path_along_worst_axis_1e-16_ohm_m2": 12.9}, "structure": {"cell": {"a": 5.575, "c": 15.932}, "sites": [["Mg", "6c", 0, 0, 0.1695], ["Mg", "9d", 0.6691, 0, 0], ["Bi", "3b", 0, 0, 0.5]], "relaxed_in": "r²SCAN", "starting_structure": "a calculated one from the Alexandria database"}, "ground_state": {"method": "r²SCAN", "program": "dft", "energy_above_hull_meV_per_atom": 117, "magnetic_order": "none"}, "notes_on_the_results": {"notes": ["The plasma frequency is 5.67 eV in the ab plane and 6.19 along c, with a root mean square of 5.85. On their own k-mesh, these sums have 0.50 states per eV and atom at the Fermi level.", "The resistivity times λ is 12.9 × 10⁻¹⁶ Ω m² in the ab plane and 11.6 along c, with a harmonic mean of 12.4.", "The remaining notes are on the crystal's structure and ground state.", "Another structure of this formula, one from Alexandria in space group Cmmm, lies 41 meV per atom below the crystal."]}, "run_times": {"this_property": ["r²SCAN single point with band energies, 2 runs (6 atoms, 7×7×7 k-mesh): 16 s (bands at 72 k-points) and 27 s (bands at 189 k-points) on 4 vCPUs (Intel Xeon).", "r²SCAN single point with band energies, 3 runs (6 atoms, 7×7×7 k-mesh): from 9 s (bands at 320 k-points) to 18 s (bands at 489 k-points) on 16 vCPUs (Intel Xeon), summing to 38 s.", "BoltzTraP2, band interpolation and Boltzmann transport, 3 runs (6 atoms): from 8 s (5 bands, 189 irreducible k-points) to 12 s (4 bands, 489 irreducible k-points) on 4 vCPUs (AMD EPYC), summing to 31 s.", "Together these used 15 vCPU-minutes."]}}